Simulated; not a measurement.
{"formula": "TaVB2", "space_group": "Amm2", "property": "Bader charges", "method": {"name": "r²SCAN, with Bader's analysis of the density", "program": "our DFT code", "known_error": "In our tests on over 100 crystals, our DFT code's and VASP's mean charges of an element differed by 0.01 e in the median, and by about 0.3 e at most, in perchlorates, where our DFT code's match a calculation with all the electrons."}, "notes": ["Sites are numbered by element in the order of the structure's list, and are given only where an element's atoms differ by 0.05 e or more.", "A Bader charge is not an oxidation state: in a salt it's usually smaller, and in an alloy it also counts how the atoms share the space.", "Our own script averages the atoms' charges, and gives any maximum of the density on a bond between two like atoms of a non-metal or metalloid to those atoms.", "Electrons between the atoms, as in an electride, count as an atom's unless the density has a maximum there.", "The values leave out spin–orbit coupling."], "values": {"mean_charges_e": {"Ta": 1.18, "V": 1.04, "B": -1.11}, "charges_of_unlike_sites_e": {"B1": -1.06, "B2": -1.16}, "mean_basin_volumes_Å3": {"Ta": 12.7, "V": 9.3, "B": 9.3}}, "structure": {"cell": {"a": 3.06, "b": 3.171, "c": 8.381}, "sites": [["Ta", "2a", 0, 0, 0], ["V", "2b", 0.5, 0, 0.2925], ["B", "2a", 0, 0, 0.7135], ["B", "2b", 0.5, 0, 0.5943]], "relaxed_in": "r²SCAN", "starting_structure": "a calculated one from the Alexandria database"}, "ground_state": {"method": "r²SCAN", "program": "our DFT code", "energy_above_hull_meV_per_atom": 30, "magnetic_order": "none"}, "run_times": {"this_property": ["Our DFT code, r²SCAN single point with Bader charges (4 atoms, 5,400 k-points): 41 s on 4 vCPUs (AMD EPYC)."]}}